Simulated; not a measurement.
{"molecule": "SeCl(NMe2)", "what": "The cross section and rate for the ionisation of chloro(dimethylamido)selenium by electrons, with its polarisability, in the gas", "formula": "C2H6ClNSe", "ligands": {"NMe2": "dimethylamido"}, "about": "Each species is calculated as one molecule in vacuum, in its lowest form found. Molecules are chosen to fill series, and some have never been made.", "series": ["The ions of MCl(NMe2), in the gas", "The ions of Se(NMe2)X, in the gas", "The ions of SeClX, in the gas", "The ions of SeCl₂₋ₙ(NMe2)ₙ, in the gas"], "method": {"structure": "The lowest form found of the neutral, a singlet, from starts that the learned potential OrbMol-v2 proposed. It was relaxed in ωB97X-D3(BJ), in PySCF.", "cross_section": "The binary-encounter-Bethe (BEB) model of Kim and Rudd (Phys. Rev. A 50, 3954), a formula with no fitted constant, on the binding and kinetic energies of Hartree–Fock orbitals from PySCF 2.15.1. Those are in def2-TZVP. The level with the largest share (94%) of the orbital that ωB97X-D3(BJ)'s ion lacks is moved to ωB97M-V's vertical ionisation energy, as is any that lies above that, and the others keep Hartree–Fock's energies, which are often too deep. The rates depend strongly on those levels, so they're rougher than the peak. It's the total over all the ions that a collision gives, but leaves out excitation followed by autoionisation. Orbitals of like energies are listed together. Atoms beyond Ne have that basis uncontracted, and SBKJC core potentials, after Huo and Kim (Chem. Phys. Lett. 319, 576). Ionisation from those cores is left out.", "on_G₀W₀'s_levels": "The same sum, on ωB97X-D3(BJ)'s orbitals in that basis, with their binding energies from PySCF's G₀W₀ (density-fitted, by analytic continuation), and with no level moved. Each estimates a band of the photoelectron spectrum, without spin–orbit coupling, though beyond about 20 eV a real band often breaks up into satellites. Levels that DFT puts deeper than 40 eV only keep DFT's energies, and are marked so. A level's make-up is Löwdin's, in the free atoms' orbitals.", "dipole_and_polarisability": "ωB97M-V without its VV10 term, in PySCF, with all electrons in x2c-TZVPPall and diffuse functions. The polarisability is the electronic part alone, from the dipole in small static fields."}, "checks_against_measurements": ["On 13 measured peak cross sections of main-group molecules (etchants, CO2 and halides of Si, Ga, Ge and Sn), BEB on Hartree–Fock's levels is off by a mean of 1.54 Å² (20.6%), and it misses the limits that were set beforehand (20% in values, 50% in their differences, and 85% of those with the right sign). Its mean signed error is -9.8%, and its largest is 3.71 Å². Its differences between related molecules are 38% off, and 10 of the 11 that are clearly not zero have the right sign. On those 13, BEB on G₀W₀'s levels is off by 22.7%, and misses the limits too. On 7 more (alcohols, oxides of nitrogen and C2H2), which are too few to judge, the two are off by 12.5% and 20.6%, or 16.1% and 19.5% with a rough value for SiMe4.", "The rates, and the cross sections away from the peak, aren't checked.", "On 240 measured photoelectron bands up to 20 eV, of 50 small closed-shell molecules with no metal (matched in order), G₀W₀ is off by a mean of 0.24 eV (1.6%) and at most 1.0 eV, which passes the limit of 3% that was set beforehand. On 58 measured first bands of closed shells, many with heavy atoms, G₀W₀ is off by a mean of 0.15 eV (1.3%) and at most 0.5 eV, which passes the limit of 3% that was set beforehand. Radicals' aren't checked.", "On 16 measured polarisabilities (of hydrides, halides, three metallocenes and OsO4), ωB97M-V is off by a mean of 0.31 Å³ (3.6%), which passes the limit of 6% that was set beforehand, as do its trends. It had no case like this one, so this counts as unchecked."], "vertical_ionisation_energy_eV": {"ωB97M-V": 8.78, "PBE0-D3(BJ)": 8.62, "r²SCAN-D4": 8.5, "B2GP-PLYP-D3(BJ)": 8.69, "CCSD(T)": 8.79}, "Hartree–Fock_orbitals_[binding_eV,kinetic_eV,electrons]": [[9.3, 20.8, 2, "moved to the ionisation energy"], [10.7, 40.7, 2], [12.0, 26.1, 2], [12.9, 21.6, 2], [13.3, 23.2, 2], [14.6, 33.3, 2], [14.7, 28.6, 2], [15.3, 27.5, 2], [17.2, 33.9, 2], [17.6, 26.6, 4], [21.8, 32.4, 2], [25.5, 25.4, 2], [26.5, 37.3, 2], [29.6, 15.3, 2], [33.9, 43.4, 2], [306.5, 435.9, 4], [424.5, 602.0, 2]], "BEB_cross_section_Å²": {"10 eV": 0.285, "12 eV": 0.88, "15 eV": 2.37, "20 eV": 5.57, "30 eV": 10.1, "50 eV": 13.8, "70 eV": 14.5, "100 eV": 14.0, "200 eV": 10.9, "500 eV": 6.29, "1000 eV": 3.79}, "its_peak": {"eV": 71, "Å²": 14.5}, "BEB_rate_coefficient_for_Maxwellian_electrons_m³_per_s": {"kT = 2 eV": {"value": 4.8e-16, "with_the_methods'_highest_and_lowest_ionisation_energies": [4.8e-16, 5.5e-16]}, "kT = 3 eV": {"value": 3.5e-15, "with_the_methods'_highest_and_lowest_ionisation_energies": [3.5e-15, 3.8e-15]}, "kT = 5 eV": {"value": 2.1e-14, "with_the_methods'_highest_and_lowest_ionisation_energies": [2.1e-14, 2.2e-14]}, "kT = 10 eV": {"value": 1e-13, "with_the_methods'_highest_and_lowest_ionisation_energies": [1e-13, 1.1e-13]}}, "on_G₀W₀'s_levels": {"G₀W₀_levels_[binding_eV,kinetic_eV,electrons,make-up]": [[8.9, 21.4, 2, "75% Se 4p, 21% Cl 3p"], [9.7, 41.7, 2, "60% N 2p"], [11.3, 26.3, 2, "79% Cl 3p"], [12.0, 21.5, 2, "77% Cl 3p"], [12.6, 24.3, 2, "34% Se 4p, 34% Cl 3p"], [13.8, 33.6, 2, "54% C 2p, 33% H 1s"], [13.9, 27.9, 2, "26% C 2p, 24% Cl 3p"], [14.5, 28.1, 2, "59% C 2p, 37% H 1s"], [16.0, 34.9, 2, "44% C 2p, 30% N 2p"], [16.3, 27.0, 4, "41% C 2p"], [19.7, 35.0, 2, "24% H 1s"], [22.5, 24.4, 2, "30% Se 4s"], [23.6, 38.4, 2, "47% C 2s, 30% H 1s"], [25.2, 16.3, 2, "68% Cl 3s"], [28.9, 43.0, 2, "45% N 2s"], [280.5, 435.5, 4, "99% C 1s", "DFT's"], [393.4, 601.4, 2, "100% N 1s", "DFT's"]], "BEB_cross_section_Å²": {"10 eV": 0.291, "12 eV": 1.07, "15 eV": 2.99, "20 eV": 6.66, "30 eV": 11.7, "50 eV": 15.6, "70 eV": 16.2, "100 eV": 15.5, "200 eV": 12.0, "500 eV": 6.87, "1000 eV": 4.12}, "its_peak": {"eV": 68, "Å²": 16.2}, "BEB_rate_coefficient_for_Maxwellian_electrons_m³_per_s": {"kT = 2 eV": 5.8e-16, "kT = 3 eV": 4.2e-15, "kT = 5 eV": 2.5e-14, "kT = 10 eV": 1.2e-13}, "agreement": "Its first level, at 8.86 eV, is 1% above ωB97M-V's vertical ionisation energy. Its peak is 12% above that on Hartree–Fock's levels, and its rate at kT = 3 eV is 21% above theirs."}, "in_ωB97M-V": {"dipole_moment_D": 2.54, "mean_polarisability_Å³": 11.7}, "atoms_in_ωB97X-D3(BJ)_Å": "Se 0.000 0.000 0.000; Cl 0.624 -0.120 -2.112; C 2.170 1.585 0.640; N 0.716 1.540 0.530; C 0.138 2.758 -0.026; H 2.528 0.678 1.123; H 2.454 2.450 1.246; H 2.645 1.675 -0.346; H 0.474 2.929 -1.057; H -0.948 2.686 -0.015; H 0.446 3.609 0.588", "run_times": ["ωB97X-D3(BJ) relaxations of a neutral species, with its vibrations, and its single points in four functionals and with spin–orbit coupling, and its ions at that structure, its Hartree–Fock orbitals and its dipole in small fields, in PySCF (11 atoms): 796 s on 4 vCPUs (AMD EPYC).", "ωB97X-D3(BJ) single points of a neutral and its cation, with the neutral's Hartree–Fock orbitals and G0W0 levels, in PySCF (11 atoms): 60 s on 4 vCPUs (Intel Xeon)."]}